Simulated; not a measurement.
{"formula": "RuP2", "space_group": "Pnnm", "property": "point defect", "of": {"defect": "Se on P's site"}, "method": {"name": "r²SCAN supercell at one k-point, searched from several starting structures in PBEsol, corrected for its size, and set against HSE06's band edges", "program": "VASP 6.6.1, with our DFT code for the band edges and the permittivity, and pydefect 0.10.1 for the correction", "known_error": "Twenty donors' levels were 0.15 eV from measured ones on average, but the seven deeper than 0.1 eV were 0.4 off and the worst 1.4; formation energies were 0.5 eV off for Schottky and Frenkel pairs, nearly all in halides, and a like calculation of neutral oxygen vacancies was 0.8 eV off."}, "notes": ["Charges from +1 to −1 were calculated, in a supercell of 48 atoms whose images lie 9.7 Å apart. There, at one mean-value k-point, away from Γ, VASP relaxed nine defect structures with PBEsol, and then, with r²SCAN, the best at each charge that the defect held. A relaxation stops, often at its first step in the second functional, once it is predicted to gain under 4 meV more in the first or 8 meV in the second, and that gain is counted. One that runs out of steps may have up to 50 meV left. The size correction (after Kumagai and Oba) uses a static permittivity of 26 to 33 by axis.", "Only the nearest neighbours are listed, so longer bonds may be left out."], "caution": "Some of these results are doubtful; see the notes after them.", "values": {"host_band_gap_eV": 1.06, "stable_charges": [1, 0], "further_charges_may_be_stable": true, "transition_levels": [{"charges": "+1/0", "above_valence_band_eV": null, "below_conduction_band_eV": null}], "formation_energy_with_fermi_level_at_valence_band_top_eV": {"+1": -0.18, "0": null}, "formation_energy_with_fermi_level_in_mid_gap_eV": 0.35, "growth_for_these_energies": {"favours_the_defect": "most", "chemical_potentials_from_elements_at_0_K_eV": {"Se": -0.37, "P": -0.35}, "in_equilibrium_with": ["solid RuPSe from our own calculations"]}}, "structure": {"cell": {"a": 5.116, "b": 5.902, "c": 2.896}, "sites": [["Ru", "2a", 0, 0, 0], ["P", "4g", 0.1628, 0.3736, 0]], "relaxed_in": "r²SCAN", "starting_structure": "a measured one from the Crystallography Open Database"}, "ground_state": {"method": "r²SCAN", "program": "our DFT code", "energy_above_hull_meV_per_atom": 0, "magnetic_order": "none"}, "notes_on_the_results": {"notes": ["Aligned by the mean electrostatic potential, HSE06's valence-band top lies 0.35 eV below r²SCAN's, and its conduction-band bottom 0.07 eV above r²SCAN's, whose gap is 0.63 eV with the supercell's settings. Unless it is said below, a deep level stays put while those edges move, so its depth changes by that edge's shift.", "The level (+1/0) isn't settled: at a charge of 0, not every starting structure settled in the search for a distortion that traps its electron. It isn't known whether the defect can turn negative.", "At a charge of +1, it has 1 P at 2.33 Å and 3 Ru at 2.42 Å, where P had 1 P at 2.24 Å and 3 Ru at 2.37 Å.", "These further numbers aren't settled. A state at a charge of 0 isn't counted, since a carrier might trap itself more deeply. If it is counted, then by r²SCAN's own states, at +1, 0 and −1, (+1/0) lies 0.23 eV inside the conduction band.", "These numbers aren't settled, and are only for information. With the Fermi level at the valence-band top, the formation energy came out at 0.86 eV or less at a charge of 0. A bound isn't a run's energy, but that of the next charge with a weakly bound carrier added.", "With the Fermi level at the valence-band top, the formation energy is 2.41 eV at a charge of −1. By these runs that charge is never stable, and in a larger cell the defect may not keep it.", "With the Fermi level less than 0.18 eV above the valence-band top its energy is below zero, so it would form until it had pushed the Fermi level back.", "The remaining notes are on the crystal's structure and ground state.", "At its size, the gap in r²SCAN is typically 20 to 40% too narrow, by our tests, and can be under half the real one."]}, "run_times": {"this_property": ["Our DFT code, r²SCAN single point (6 atoms, 108 k-points): 4 s on 4 vCPUs (AMD EPYC).", "Our DFT code, HSE06 single point with band energies (6 atoms, 250 k-points, bands at 5 k-points): 52 s on 16 vCPUs (AMD EPYC).", "Our DFT code, r²SCAN single point with band energies (6 atoms, 250 k-points, bands at 4 k-points): 5 s on 4 vCPUs (AMD EPYC).", "Our DFT code, r²SCAN DFPT Γ-point phonons, permittivity and Born charges with their ground state (6 atoms, 270 k-points, further k-points of its own for the field's response): 18 s on 16 vCPUs (AMD EPYC).", "pydefect, finite-size charge corrections, 8 runs: 2 to 3 s each on 4 vCPUs (Intel Xeon), summing to 20 s.", "Its runs, timed or not, include those on the perfect crystal, and any on an element, but not those behind its hull of competing phases."]}}